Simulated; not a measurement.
{"subject": "Diffusion of one Ta adatom on Cu(110) under 3% of biaxial compression", "series": ["Adatoms on Cu(110) under 3% of biaxial compression, in which the adatom changes", "Ta adatoms on Cu(110), under strain, in which the biaxial strain changes"], "substrate": "The cell has Cu₈₄ and one adatom, in 9.77 × 10.36 Å at 90°, and is 23.1 Å high. It was cut from the fcc crystal (a = 3.561 Å in r²SCAN+rVV10), with close-packed rows along x, and its lowest 36 atoms are held. The clean slab was relaxed in each semilocal method, also from one random shake, which found nothing lower by over 0.02 eV. No other reconstruction was tried, whatever the real face does.", "method": {"r²SCAN+rVV10": "Plane-wave PAW in the DFT code, with a cutoff of 450 eV (the middle of a smooth one), 3 × 3 k-points centred on Γ, Gaussian smearing of 0.15 eV extrapolated to zero, and a dipole correction. Spin is collinear, with a free moment. Each site and saddle is converged to 0.03 eV/Å on DFT's own forces, and each saddle's DFT curvature along its path is negative or nearly zero, unless a doubt says otherwise. Forces had an SCF tolerance of 1e-6 eV an atom, which is looser than the default. Each energy had the default, and the program's search for lower electronic states.", "PBEsol": "Converged in the same way at its own lattice constant (+0.1%), with a cutoff of 420 eV. Its points began at r²SCAN+rVV10's, and it had no search of its own for other sites or paths.", "RPBE": "Converged in the same way at its own lattice constant (+3.2%), with a cutoff of 420 eV. Its points began at r²SCAN+rVV10's, and it had no search of its own for other sites or paths.", "search": "The learned potential PET-MAD-S v1.6.0, corrected to this case's 23 r²SCAN+rVV10 points, proposed the structures. From 6 unlike places it found 2 sites and traced 4 paths between sites, and 1 exchange with one surface atom, of which DFT followed the lowest if it came within about 0.6 eV of the hops. Every energy here is DFT's, but which sites a saddle joins, and the stability of each point in other directions, rest on that corrected potential.", "left_out": "The energies have no zero-point or thermal part, and no spin–orbit coupling. The cell is neutral, and the surface has no defects but those named."}, "known_errors": ["No measurement on a strained, capped, alloyed or partly covered metal was compared. Against 87 measured barriers on flat faces, mostly of metals, r²SCAN+rVV10's median error is 26% (0.08 eV), more often too high than too low, which misses our mark of 20%. Between cases that share an adatom or a substrate and differ by over 0.1 eV, it has the right order in 169 of 186 pairs, with a mean error of 47% of the mean difference. The measurements have errors too, and those of different laboratories sometimes differ severalfold. On the 67 that all three have, the median errors are 25% in r²SCAN+rVV10, 26% in PBEsol and 19% in RPBE.", "Against 26 measured adsorption energies of metal atoms, nearly all on metals, r²SCAN+rVV10's median error is 26% (0.53 eV; always guessing the measured median gives 15%), and it binds too strongly in 21. That misses our mark of 10%.", "A harder search from other starts, begun on another potential, was made for 24 random cases of this sort. It changed none of 31 barriers by over 0.03 eV, and 2 more had a value in only one of the searches. Rearranged structures are only met by chance, and it met one over 0.1 eV below the usual search's lowest in 1 of those cases. In one its lowest site was 1.6 eV (20%) higher.", "In 15 random cases on flat metals, two more layers with a finer k-mesh and more vacuum changed barriers by a mean of 0.01 eV (2% of their mean size) and at most 0.03 eV, and adsorption energies by a mean of 0.04 eV (1% or less of their mean size) and at most 0.14 eV. In 1 case the larger cell gave no barrier. In one more the two cells' lowest sites were unlike structures, 2.8 eV apart.", "In 11 random cases on flat metals, a wider cell changed barriers by a mean of 0.01 eV (3% of their mean size) and at most 0.07 eV, and adsorption energies by a mean of 0.04 eV (1% of their mean size) and at most 0.11 eV. In one more the two cells' lowest sites were unlike structures, 1.1 eV apart."], "meanings": "An adsorption energy is from the clean slab and the free atom, and is negative where the atom binds. A barrier for hopping is the highest saddle on the lowest route that was found from the adatom's lowest site to a copy of it, less that site's energy. A structure counts as rearranged, and not as a site, if an atom of the slab has left its place, or if the adatom lies over 2 Å below where it would touch the slab from above (by covalent radii). In an exchange the adatom takes a surface atom's place, and that atom becomes the adatom. Its barrier also counts from the lowest site.", "doubts": ["Some of these results are doubtful; see the notes after them."], "energies_eV": {"barrier for hopping, in the easiest direction": {"r²SCAN+rVV10": 0.384, "PBEsol": 0.346, "RPBE": 0.409}, "barrier for hopping, in any other direction": {"r²SCAN+rVV10": 2.561, "PBEsol": 2.831, "RPBE": 2.492}, "barrier for exchange with a surface atom": {"r²SCAN+rVV10": 0.174, "PBEsol": 0.175, "RPBE": 0.215}, "adsorption energy": {"r²SCAN+rVV10": -5.647, "PBEsol": -6.354, "RPBE": -4.955}, "adsorption energy in the rearranged structure": {"r²SCAN+rVV10": -5.972}}, "agreement_between_methods": ["The barrier for hopping spans 0.063 eV among these 3 methods, or 17% of their mean size.", "The adsorption energy spans 1.399 eV among these 3 methods, or 25% of their mean size.", "Of the easiest hop and exchange, exchange is lower in r²SCAN+rVV10, PBEsol and RPBE.", "They agree on the sign of each energy that more than one of them gives."], "rates_per_second": {"about": "At 25, 100, 250 and 400 °C, for crossing one copy of that saddle from the site that its barrier counts from, by transition-state theory with no tunnelling or recrossing. Every method takes r²SCAN+rVV10's prefactors, which treat the adatom alone, on a held slab, as a quantum harmonic oscillator. The prefactors haven't been checked against measurements, and an error of 0.1 eV in a barrier changes a rate 49-fold at 25 °C and 5.6-fold at 400 °C.", "hopping, in the easiest direction": {"prefactor": "5.5e12, 5.4e12, 5.4e12, 5.4e12 (assumed to be that for hopping in any other direction, so these rates may be tenfold off or more)", "r²SCAN+rVV10": "1.8e6, 3.5e7, 1.1e9, 7.2e9", "PBEsol": "7.8e6, 1.2e8, 2.5e9, 1.4e10", "RPBE": "6.7e5, 1.6e7, 6.2e8, 4.7e9", "fastest_over_slowest": "12, 7.1, 4, 3"}, "hopping, in any other direction": {"prefactor": "5.5e12, 5.4e12, 5.4e12, 5.4e12 (from vibrations of 2.9, 3.4 and 3.8 THz at the site, and 2.0 and 3.5 THz across the saddle)", "r²SCAN+rVV10": "2.8e-31, 1.4e-22, 1.2e-12, 3.6e-7", "PBEsol": "7.7e-36, 3.2e-26, 2.9e-15, 3.4e-9", "RPBE": "4.1e-30, 1.2e-21, 5.3e-12, 1.2e-6", "fastest_over_slowest": "5.4e5, 3.8e4, 1.8e3, 3.5e2"}, "exchange with a surface atom": {"prefactor": "5.5e12, 5.4e12, 5.4e12, 5.4e12 (assumed to be that for hopping in any other direction, so these rates may be tenfold off or more)", "note": "The barrier is under 3 kT from 400 °C in r²SCAN+rVV10. The motion is then no longer by separate hops, and the rate is only a scale.", "r²SCAN+rVV10": "6.3e9, 2.4e10, 1.1e11, 2.7e11", "PBEsol": "6.0e9, 2.4e10, 1.1e11, 2.6e11", "RPBE": "1.3e9, 6.8e9, 4.6e10, 1.3e11", "fastest_over_slowest": "4.9, 3.6, 2.5, 2"}}, "routes_in_r²SCAN+rVV10": {"barrier for hopping, in the easiest direction": "The route runs along the close-packed rows. On the corrected potential the route has 2 moves, of 1.2 and 1.4 Å, and advances by (-2.4, 0.0) Å.", "barrier for hopping, in any other direction": "The route runs across the close-packed rows. On the corrected potential the route has 1 move, of 3.5 Å, and advances by (0.0, -3.5) Å.", "barrier for exchange with a surface atom": "On the corrected potential the Cu atom that is pushed out ends 3.8 Å from where the adatom was, across the close-packed rows."}, "sites_and_saddles_in_r²SCAN+rVV10": {"lowest site": {"nearest_neighbours_A": "2 Cu at 2.46, 2 Cu at 2.57, 4 Cu at 2.77", "height_over_the_clean_slab's_outermost_atom_A": 0.72, "most_displaced_atom_of_the_slab": "Cu, by 1.09 Å, with its neighbours 2 Cu at 2.41, 2 Cu at 2.50, 1 Ta at 2.57, 1 Cu at 2.69 Å", "adatom's_Bader_charge_e": 0.98, "adatom's_Hirshfeld_moment_muB": 0.5, "cell's_moment_muB": 0.84, "change_in_the_work_function_eV": 0.07, "atoms_around_the_adatom_A": "Ta 0.00 0.00 0.00; Cu 1.20 0.00 -2.15; Cu -1.20 0.00 -2.15; Cu 0.00 2.56 -0.02; Cu 0.00 -2.57 -0.02; Cu -2.21 1.55 -0.62; Cu -2.21 -1.55 -0.62; Cu 2.21 -1.55 -0.62; Cu 2.21 1.56 -0.62; Cu 0.00 -1.78 -3.28; Cu 0.00 1.78 -3.28; Cu -3.63 0.00 -1.92; Cu 3.63 0.00 -1.92; Cu 1.23 -3.44 -1.90; Cu -1.23 -3.44 -1.90; Cu 1.23 3.44 -1.90; Cu -1.23 3.44 -1.90"}, "saddle of the hop in the easiest direction": {"energy_over_the_lowest_site_eV": 0.384, "nearest_neighbours_A": "1 Cu at 2.43, 1 Cu at 2.45, 1 Cu at 2.47, 1 Cu at 2.59, 1 Cu at 2.67, 1 Cu at 2.70", "height_over_the_clean_slab's_outermost_atom_A": 1.08, "most_displaced_atom_of_the_slab": "Cu, by 0.73 Å", "adatom's_Bader_charge_e": 0.8, "adatom's_Hirshfeld_moment_muB": 0.65, "cell's_moment_muB": 0.63, "change_in_the_work_function_eV": -0.23, "adatom's_rough_share_of_the_motion_along_the_path": 0.29, "atoms_around_the_adatom_A": "Ta 0.00 0.00 0.00; Cu 0.65 2.12 -1.02; Cu 0.64 -2.25 -0.74; Cu -0.62 0.11 -2.39; Cu -1.75 -1.61 -1.01; Cu 1.75 0.07 -2.02; Cu -1.77 1.78 -0.99; Cu 3.00 -1.70 -0.98; Cu 3.03 1.88 -1.02; Cu -3.06 0.10 -2.23; Cu 0.61 -1.60 -3.59; Cu 0.61 1.85 -3.58; Cu -0.64 -3.36 -2.37"}, "saddle of the hop in another direction": {"energy_over_the_lowest_site_eV": 2.561, "place": "a short bridge, on a row", "nearest_neighbours_A": "2 Cu at 2.41", "height_over_the_clean_slab's_outermost_atom_A": 2.03, "most_displaced_atom_of_the_slab": "Cu, by 0.05 Å", "adatom's_Bader_charge_e": 0.45, "adatom's_Hirshfeld_moment_muB": 2.53, "cell's_moment_muB": 2.56, "change_in_the_work_function_eV": -0.5, "adatom's_rough_share_of_the_motion_along_the_path": 0.93, "atoms_around_the_adatom_A": "Ta 0.00 0.00 0.00; Cu 1.27 0.00 -2.05; Cu -1.27 0.00 -2.05; Cu 0.00 -1.72 -3.25; Cu 0.00 1.73 -3.25; Cu 1.22 -3.42 -2.00; Cu -1.22 3.42 -2.00; Cu 1.22 3.42 -2.00; Cu -1.22 -3.42 -2.00; Cu -3.66 0.00 -2.00; Cu 3.66 0.00 -2.00"}, "saddle of the exchange": {"energy_over_the_lowest_site_eV": 0.174, "nearest_neighbours_A": "1 Cu at 2.46, 1 Cu at 2.48, 1 Cu at 2.51, 1 Cu at 2.54, 1 Cu at 2.59, 1 Cu at 2.64", "height_over_the_clean_slab's_outermost_atom_A": 0.71, "most_displaced_atom_of_the_slab": "Cu, by 1.68 Å, with its neighbours 1 Cu at 2.36, 1 Cu at 2.41, 1 Cu at 2.50, 1 Ta at 2.51, 1 Cu at 2.55 Å", "adatom's_Bader_charge_e": 0.92, "adatom's_Hirshfeld_moment_muB": 0.92, "cell's_moment_muB": 1.44, "change_in_the_work_function_eV": 0.01, "adatom's_rough_share_of_the_motion_along_the_path": 0.24, "atoms_around_the_adatom_A": "Ta 0.00 0.00 0.00; Cu 1.19 0.67 -2.05; Cu -1.27 0.66 -2.02; Cu -0.42 -2.47 0.18; Cu -0.04 2.46 -0.62; Cu 2.29 -1.03 -0.64; Cu -2.33 -1.08 -0.65; Cu 2.37 2.26 -0.65; Cu -0.04 -1.10 -3.20; Cu -2.45 2.28 -0.65; Cu 1.14 -2.80 -1.81; Cu -1.28 -2.85 -1.99; Cu -0.04 2.39 -3.27; Cu 3.63 0.60 -1.92; Cu 2.39 -1.13 -3.22; Cu -3.69 0.59 -1.91"}, "end of the exchange": {"energy_over_the_lowest_site_eV": -0.325, "nearest_neighbours_A": "1 Cu at 2.51, 1 Cu at 2.52, 1 Cu at 2.54, 2 Cu at 2.55, 1 Cu at 2.56, 1 Cu at 2.58, 1 Cu at 2.69", "height_over_the_clean_slab's_outermost_atom_A": 0.19, "most_displaced_atom_of_the_slab": "Cu, by 2.61 Å, with its neighbours 2 Cu at 2.39, 1 Cu at 2.49, 1 Cu at 2.53, 1 Ta at 2.54 Å", "place": "in the place of the atom that it pushed out", "adatom's_Bader_charge_e": 1.07, "adatom's_Hirshfeld_moment_muB": 0.0, "change_in_the_work_function_eV": 0.04, "atoms_around_the_adatom_A": "Ta 0.00 0.00 0.00; Cu 2.50 -0.02 -0.21; Cu -2.52 0.10 -0.13; Cu -1.53 -1.74 1.05; Cu -1.23 1.72 -1.43; Cu 1.24 1.72 -1.43; Cu 1.23 -1.75 -1.40; Cu -1.24 -1.75 -1.43; Cu 0.00 -0.02 -2.69; Cu 0.00 3.37 -0.16; Cu -0.03 -3.42 -0.10; Cu -2.46 -0.02 -2.71; Cu 2.45 -0.03 -2.74; Cu 2.43 3.42 -0.18"}, "other site 1": {"energy_over_the_lowest_site_eV": 0.331, "place": "a hollow of the trough", "nearest_neighbours_A": "1 Cu at 2.46, 2 Cu at 2.48, 2 Cu at 2.53", "height_over_the_clean_slab's_outermost_atom_A": 1.17, "most_displaced_atom_of_the_slab": "Cu, by 0.25 Å", "adatom's_Bader_charge_e": 0.8, "adatom's_Hirshfeld_moment_muB": 0.75, "cell's_moment_muB": 0.71, "change_in_the_work_function_eV": -0.29, "atoms_around_the_adatom_A": "Ta 0.00 0.00 0.00; Cu -0.14 0.00 -2.45; Cu 1.10 1.94 -1.09; Cu 1.10 -1.94 -1.09; Cu -1.35 1.83 -1.10; Cu -1.35 -1.83 -1.10; Cu 2.26 0.00 -2.13; Cu -2.56 0.00 -2.23; Cu 3.52 1.81 -1.11; Cu 3.52 -1.81 -1.11; Cu 1.09 1.72 -3.67; Cu 1.09 -1.72 -3.67"}}, "clean_surface": {"work_function_eV": {"r²SCAN+rVV10": 4.35, "PBEsol": 4.4, "RPBE": 4.12}, "top_layer's_d_band_centre_from_the_Fermi_level_eV": {"r²SCAN+rVV10": {"Cu": -2.53}}}, "free_atom": {"moment_muB": {"r²SCAN+rVV10": 3.0, "PBEsol": 3.0, "RPBE": 3.0}}, "notes_on_the_results": {"doubts": ["The search met a structure in which the atom has gone beneath the surface, or displaced or reacted with its atoms, and which is 0.33 eV lower in r²SCAN+rVV10. So any barriers are those of a metastable adatom. In r²SCAN+rVV10 that structure is the exchange's end.", "At the lowest site one of the slab's atoms has moved by 1.1 Å, so the adatom is partly embedded or the surface has buckled under it."]}, "run_times": ["r²SCAN+rVV10 relaxation of a bulk metal in the DFT code (1 atoms): 8 s on 8 vCPUs (AMD EPYC).", "r²SCAN+rVV10 relaxation of a clean slab (84 atoms): 511 s on 16 vCPUs (AMD EPYC).", "search for sites and paths on the learned potential PET-MAD-S v1.6.0 (85 atoms): 581 s on 8 vCPUs (Intel Xeon).", "r²SCAN+rVV10 single points that steer the search in the DFT code, 4 runs (85 atoms): 14 to 20 s each on one H100.", "search for sites and paths on the learned potential PET-MAD-S v1.6.0, corrected to the DFT points so far, 2 runs (85 atoms): 350 to 389 s each on 8 vCPUs (Intel Xeon).", "r²SCAN+rVV10 points that settle a minimum, and its search for lower states, in the DFT code, 3 runs (85 atoms): 43 to 58 s each on one H100.", "r²SCAN+rVV10 points that settle a saddle, and its search for lower states, in the DFT code, 4 runs (85 atoms): 58 to 73 s each on one H100.", "r²SCAN+rVV10 single point of a clean slab, with the search for lower states, in the DFT code (84 atoms): 800 s on 16 vCPUs (AMD EPYC).", "r²SCAN+rVV10 states of a free atom in the DFT code (1 atoms): 49 s on 8 vCPUs (AMD EPYC).", "r²SCAN+rVV10 single points for the adatom's vibrations in the DFT code, 2 runs (85 atoms): 41 to 48 s each on one H100.", "PBEsol relaxation of a bulk metal in the DFT code (1 atoms): 7 s on 8 vCPUs (AMD EPYC).", "PBEsol relaxation of a clean slab, 2 runs (84 atoms): 38 to 407 s each on 16 vCPUs (Intel Xeon).", "PBEsol single point of a clean slab, with the search for lower states, in the DFT code (84 atoms): 238 s on 16 vCPUs (AMD EPYC).", "PBEsol states of a free atom in the DFT code (1 atoms): 16 s on 8 vCPUs (AMD EPYC).", "PBEsol points that settle a minimum, and its search for lower states, in the DFT code (85 atoms): 51 s on one H100.", "PBEsol points that settle a saddle, and its search for lower states, in the DFT code, 3 runs (85 atoms): 50 to 72 s each on one H100.", "RPBE relaxation of a bulk metal in the DFT code (1 atoms): 6 s on 8 vCPUs (AMD EPYC).", "RPBE relaxation of a clean slab, 2 runs (84 atoms): 22 to 521 s each on 16 vCPUs (AMD EPYC, Intel Xeon).", "RPBE single point of a clean slab, with the search for lower states, in the DFT code (84 atoms): 299 s on 16 vCPUs (AMD EPYC).", "RPBE states of a free atom in the DFT code (1 atoms): 17 s on 8 vCPUs (AMD EPYC).", "RPBE points that settle a minimum, and its search for lower states, in the DFT code (85 atoms): 78 s on one H100.", "RPBE points that settle a saddle, and its search for lower states, in the DFT code, 3 runs (85 atoms): 40 to 73 s each on one H100."]}